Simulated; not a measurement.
{"formula": "TlMnIBr2", "space_group": "P2_1/m", "property": "refractive index and optical absorption", "method": {"name": "r²SCAN+U+rVV10 by independent particles, moved to HSE06's gap, without excitons, local fields, phonons or spin–orbit coupling", "program": "dft", "known_error": "We have no test on magnets, and in our tests on 54 other crystals with direct gaps over 1.2 eV, it missed the refractive index measured below the gap by 3% on average."}, "notes": ["Spin–orbit coupling, which is left out, narrows the band gap by an estimated 0.43 eV, and may move the onsets by as much.", "The onsets share the error of HSE06's gap. In our tests on 44 magnetic insulators of 3d metals, HSE06 missed the measured gap, mostly an edge of absorption, by 0.7 eV on average, and was usually too wide.", "The remaining notes are on the crystal's structure and ground state.", "In our tests on five chlorides and bromides, the gap in r²SCAN with a U was up to 1.5 eV too narrow.", "With spin–orbit coupling a gap in r²SCAN+U+rVV10 is usually too narrow, so it needn't be nearer the real one than the gap without.", "r²SCAN+U+rVV10 can choose the wrong magnetic order, or give one to a crystal that really has none."], "caution": "The crystal's structure or ground state is in some doubt; see the notes after the results.", "values": {"refractive_index_at_long_wavelengths": 2.1, "electronic_permittivity": 4.42, "refractive_index_at_589_nm": 2.19, "refractive_index_at_589_nm_by_polarisation": {"at 38° from c": 2.17, "nearly perpendicular to the ac plane": 2.2, "at 31° from a": 2.21}, "birefringence_at_long_wavelengths": 0.031, "birefringence_at_589_nm": 0.038, "abbe_number": 17, "onset_of_direct_absorption_at_1_per_μm_eV": 4.1, "onset_above_band_gap_eV": 0.44, "onset_of_direct_absorption_at_10_per_μm_eV": 4.29, "direct_absorption_at_589_nm_per_μm": 0, "efficiency_of_an_ideal_solar_cell_0.5_μm_thick_by_direct_absorption_percent": 0.1}, "structure": {"cell": {"a": 8.03, "b": 5.661, "c": 7.437, "beta": 82.37}, "sites": [["Tl", "2e", 0.1045, 0.25, 0.3045], ["Mn", "2e", 0.461, 0.25, 0.8171], ["I", "2e", 0.126, 0.25, 0.8109], ["Br", "2e", 0.5263, 0.25, 0.1461], ["Br", "2e", 0.7072, 0.25, 0.5786]], "relaxed_in": "r²SCAN+U+rVV10 (U = 1.7 eV on Mn)", "starting_structure": "a calculated one from the Alexandria database"}, "ground_state": {"method": "r²SCAN+U+rVV10", "program": "dft", "energy_above_hull_meV_per_atom": 70, "magnetic_order": "antiferromagnetic"}, "notes_on_the_results": {"notes": ["Every transition is moved up by 0.46 eV, which makes the least direct gap 3.69 eV, as in HSE06. The band gap in HSE06 is 3.66 eV, and without phonons nothing is absorbed between the two.", "The transition across r²SCAN+U+rVV10's least direct gap is forbidden or nearly so: its Kane energy 2|p|²/m is under 0.01 eV. The first transition at that point whose mean Kane energy is 1 eV or more lies 0.69 eV higher.", "Direct absorption that is under 1 per μm, but can still matter in a thick piece, begins at the least direct gap of 3.69 eV.", "Some polarisation reaches 1 per μm at 4.06 eV, and at 4.17 eV all of them do, a spread of 0.11 eV. The first polarisation lies at 15° from b and the last nearly perpendicular to the bc plane, 87° apart.", "Up to 11 eV, the mean ε₂, smoothed by 0.1 eV, has a peak of 6.9 at 5.5 eV.", "In a magnet one shift for all transitions is crude, and those within an ion's own shell, which colour many such crystals, are missing. Its magnetic order, with its orbitals, has less symmetry than the given structure, and so adds to any difference between polarisations. Domains, or warmth, would average that part out. If p, d or f levels of Tl and I form a band edge, spin–orbit coupling mixes them, which can brighten a weak or forbidden transition, though not one that parity forbids, and can shrink the spread between polarisations.", "The remaining notes are on the crystal's structure and ground state.", "The crystal's relaxation moved far from the starting structure.", "In rougher runs, whose k-points may differ, another magnetic order lies only 0.2 meV per Mn above the one that is given, and has a gap in r²SCAN+U+rVV10 that is about 0.4 eV wider."]}, "run_times": {"this_property": ["HSE06 single point with band energies (20 atoms, 8 k-points, bands at 5 k-points, spin-polarised): 54 s on 32 vCPUs (Intel Xeon).", "PBEsol+U single point (20 atoms, 8 k-points, spin-polarised): 22 s on 4 vCPUs (Intel Xeon).", "HSE06 single point (20 atoms, 8 k-points, spin-polarised): 30 s on 32 vCPUs (Intel Xeon).", "r²SCAN+U+rVV10 single point with independent-particle optics (20 atoms, 60 k-points, 253 bands, k·p interpolation between the k-points, spin-polarised): 6.8 min on 16 vCPUs (Intel Xeon).", "r²SCAN+U+rVV10 single point with independent-particle optics (20 atoms, 60 k-points, 1 k-point for the optics, 67 empty bands, spin-polarised): 2.0 min on 16 vCPUs (Intel Xeon).", "Together these used 3.1 vCPU-hours."]}}